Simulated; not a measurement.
{"formula": "BaSr3Si2", "space_group": "Pmc2_1", "property": "infrared spectrum", "method": {"name": "r²SCAN, from the harmonic vibrations at Γ and the Born charges", "program": "dft", "known_error": "In our tests of r²SCAN on 200 measured infrared and Raman lines of 41 crystals, half of the frequencies were within 1.6% and nine in ten within 7%, soft ones worst, but no intensity was compared with a measurement."}, "notes": ["By symmetry, the optical modes are 6A2, seen in Raman spectra alone; and 11A1 + 5B1 + 11B2, seen in both Raman and infrared spectra.", "Only a few kinds of bond are examined in naming a mode's motion, so it may also stretch others.", "The lines are at their harmonic, transverse frequencies. Stability away from Γ wasn't calculated. Intensities are areas, averaged over directions and for a mole of the formula as it's written. A relative one has the largest as 100, and is null where symmetry forbids the line. Brackets give the direction of the field that is absorbed. Only the main shares of the kinetic energy are given."], "caution": "The crystal's structure or ground state is in some doubt; see the notes after the results.", "values": {"infrared_active_lines": 27, "strongest_line_cm-1": 164, "its_intensity_km_per_mol": 1167, "total_intensity_km_per_mol": 3965, "highest_polar_longitudinal_frequency_cm-1": 245, "lines": [{"frequency_cm-1": 52, "symmetry": "A2", "relative_intensity": null, "raman_active": true, "kinetic_energy": "Ba 73%, Sr 22%"}, {"frequency_cm-1": 53, "symmetry": "A1 (∥ c)", "relative_intensity": 2, "raman_active": true, "kinetic_energy": "Ba 60%, Sr 37%"}, {"frequency_cm-1": 58, "symmetry": "B2 (∥ b)", "relative_intensity": 2, "raman_active": true, "kinetic_energy": "Sr 59%, Ba 36%"}, {"frequency_cm-1": 58, "symmetry": "B1 (∥ a)", "relative_intensity": 0, "raman_active": true, "kinetic_energy": "Sr 65%, Ba 31%"}, {"frequency_cm-1": 59, "symmetry": "A1 (∥ c)", "relative_intensity": 0, "raman_active": true, "kinetic_energy": "Ba 53%, Sr 44%"}, {"frequency_cm-1": 70, "symmetry": "B2 (∥ b)", "relative_intensity": 0, "raman_active": true, "kinetic_energy": "Sr 74%, Ba 25%"}, {"frequency_cm-1": 73, "symmetry": "A1 (∥ c)", "relative_intensity": 0, "raman_active": true, "kinetic_energy": "Sr 82%, Ba 17%"}, {"frequency_cm-1": 74, "symmetry": "A2", "relative_intensity": null, "raman_active": true, "kinetic_energy": "Sr 75%, Ba 23%"}, {"frequency_cm-1": 83, "symmetry": "A2", "relative_intensity": null, "raman_active": true, "kinetic_energy": "Sr 82%, Si 17%"}, {"frequency_cm-1": 84, "symmetry": "B1 (∥ a)", "relative_intensity": 26, "raman_active": true, "kinetic_energy": "Sr 47%, Ba 34%, Si 19%"}, {"frequency_cm-1": 90, "symmetry": "A1 (∥ c)", "relative_intensity": 7, "raman_active": true, "kinetic_energy": "Sr 82%"}, {"frequency_cm-1": 91, "symmetry": "A1 (∥ c)", "relative_intensity": 0, "raman_active": true, "kinetic_energy": "Sr 85%"}, {"frequency_cm-1": 93, "symmetry": "B2 (∥ b)", "relative_intensity": 0, "raman_active": true, "kinetic_energy": "Ba 65%, Sr 32%"}, {"frequency_cm-1": 102, "symmetry": "A2", "relative_intensity": null, "raman_active": true, "kinetic_energy": "Sr 80%, Si 19%"}, {"frequency_cm-1": 104, "symmetry": "B2 (∥ b)", "relative_intensity": 0, "raman_active": true, "kinetic_energy": "Sr 95%"}, {"frequency_cm-1": 111, "symmetry": "B2 (∥ b)", "relative_intensity": 5, "raman_active": true, "kinetic_energy": "Sr 89%"}, {"frequency_cm-1": 119, "symmetry": "B2 (∥ b)", "relative_intensity": 0, "raman_active": true, "kinetic_energy": "Sr 67%, Ba 32%"}, {"frequency_cm-1": 120, "symmetry": "A1 (∥ c)", "relative_intensity": 0, "raman_active": true, "kinetic_energy": "Sr 80%, Ba 18%"}, {"frequency_cm-1": 121, "symmetry": "B1 (∥ a)", "relative_intensity": 3, "raman_active": true, "kinetic_energy": "Sr 79%, Si 16%"}, {"frequency_cm-1": 125, "symmetry": "A1 (∥ c)", "relative_intensity": 0, "raman_active": true, "kinetic_energy": "Sr 94%"}, {"frequency_cm-1": 133, "symmetry": "B2 (∥ b)", "relative_intensity": 0, "raman_active": true, "kinetic_energy": "Sr 96%"}, {"frequency_cm-1": 164, "symmetry": "A1 (∥ c)", "relative_intensity": 100, "raman_active": true, "kinetic_energy": "Si 80%, Sr 17%", "motion": "stretches Sr–Si"}, {"frequency_cm-1": 170, "symmetry": "B1 (∥ a)", "relative_intensity": 65, "raman_active": true, "kinetic_energy": "Si 70%, Sr 30%", "motion": "stretches Sr–Si"}, {"frequency_cm-1": 170, "symmetry": "A2", "relative_intensity": null, "raman_active": true, "kinetic_energy": "Si 75%, Sr 25%", "motion": "stretches Sr–Si"}, {"frequency_cm-1": 173, "symmetry": "A1 (∥ c)", "relative_intensity": 0, "raman_active": true, "kinetic_energy": "Si 94%", "motion": "stretches Sr–Si and Ba–Si"}, {"frequency_cm-1": 173, "symmetry": "B2 (∥ b)", "relative_intensity": 22, "raman_active": true, "kinetic_energy": "Si 91%", "motion": "stretches Sr–Si and Ba–Si"}, {"frequency_cm-1": 180, "symmetry": "B1 (∥ a)", "relative_intensity": 29, "raman_active": true, "kinetic_energy": "Si 79%, Sr 21%", "motion": "stretches Sr–Si and Ba–Si"}, {"frequency_cm-1": 187, "symmetry": "A2", "relative_intensity": null, "raman_active": true, "kinetic_energy": "Si 82%, Sr 17%", "motion": "stretches Ba–Si and Sr–Si"}, {"frequency_cm-1": 193, "symmetry": "B2 (∥ b)", "relative_intensity": 53, "raman_active": true, "kinetic_energy": "Si 86%", "motion": "stretches Sr–Si"}, {"frequency_cm-1": 203, "symmetry": "B2 (∥ b)", "relative_intensity": 15, "raman_active": true, "kinetic_energy": "Si 96%", "motion": "stretches Sr–Si and Ba–Si"}, {"frequency_cm-1": 204, "symmetry": "A1 (∥ c)", "relative_intensity": 0, "raman_active": true, "kinetic_energy": "Si 87%", "motion": "stretches Sr–Si"}, {"frequency_cm-1": 228, "symmetry": "B2 (∥ b)", "relative_intensity": 5, "raman_active": true, "kinetic_energy": "Si 96%", "motion": "stretches Sr–Si"}, {"frequency_cm-1": 230, "symmetry": "A1 (∥ c)", "relative_intensity": 2, "raman_active": true, "kinetic_energy": "Si 95%", "motion": "stretches Sr–Si"}]}, "structure": {"cell": {"a": 5.198, "b": 9.618, "c": 8.353}, "sites": [["Ba", "2a", 0, 0.0756, 0], ["Sr", "2a", 0, 0.3314, 0.3726], ["Sr", "2b", 0.5, 0.174, 0.6678], ["Sr", "2b", 0.5, 0.4254, 0.0439], ["Si", "2a", 0, 0.3547, 0.7589], ["Si", "2b", 0.5, 0.1516, 0.2786]], "relaxed_in": "r²SCAN", "starting_structure": "a calculated one from the Alexandria database"}, "ground_state": {"method": "r²SCAN", "program": "dft", "energy_above_hull_meV_per_atom": 4, "magnetic_order": "none"}, "notes_on_the_results": {"notes": ["The Born charges, as means over directions and each element's atoms, are 2.40 for Ba, 1.92 for Sr and −4.07 for Si. A line's dipole needn't follow from the mean Born charges, since their principal values run from 1.57 to 2.54 for Sr.", "The remaining notes are on the crystal's structure and ground state.", "In r²SCAN, a gap as narrow as this crystal's is often half the real one, or less."]}, "run_times": {"this_property": ["r²SCAN DFPT Γ-point phonons, permittivity and Born charges with their ground state (12 atoms, 90 k-points, further k-points of its own for the field's response): 2.2 min on 16 vCPUs (AMD EPYC)."]}}